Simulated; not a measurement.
{"formula": "Rb3NaTiO4", "space_group": "P2_1/c", "property": "band gap", "method": {"name": "HSE06, without phonons or spin–orbit coupling, but for the values that name the coupling", "program": "dft"}, "notes": ["Coordinates of k are in the reciprocal axes of the conventional cell."], "values": {"band_gap_eV": 4.87, "gap_type": "indirect, but nearly direct", "valence_top_at": "zone-boundary point k = (0.5, 0, 0)", "conduction_bottom_at": "Γ", "least_direct_gap_eV": 4.89, "least_direct_gap_at": "Γ", "band_gap_with_spin_orbit_eV": 4.87}, "structure": {"cell": {"a": 10.734, "b": 6.391, "c": 10.872, "beta": 112.67}, "sites": [["Rb", "4e", 0.0359, 0.1552, 0.168], ["Rb", "4e", 0.3187, 0.6227, 0.8921], ["Rb", "4e", 0.4587, 0.1188, 0.8121], ["Na", "4e", 0.1273, 0.6114, 0.1079], ["Ti", "4e", 0.241, 0.137, 0.9846], ["O", "4e", 0.1117, 0.1596, 0.4601], ["O", "4e", 0.2088, 0.0232, 0.8212], ["O", "4e", 0.2326, 0.5732, 0.5968], ["O", "4e", 0.4098, 0.249, 0.546]], "relaxed_in": "r²SCAN", "starting_structure": "a calculated one from the Materials Project"}, "ground_state": {"method": "r²SCAN", "program": "dft", "energy_above_hull_meV_per_atom": 0, "band_gap_eV": 4.0, "magnetic_order": "none"}, "notes_on_the_results": {"notes": ["Spin–orbit coupling doesn't change the gap in r²SCAN on this structure, and so is taken not to change HSE06's."], "on_the_method": {"known_error": "In our tests on 35 oxides of early transition metals to which it gave over 4 eV, HSE06's gap was always wider than the measured one, mostly an edge of absorption, by 1.0 eV on average."}}, "run_times": {"this_property": ["HSE06 single point with band energies (36 atoms, 12 k-points, bands at 6 k-points): 39 s on 32 vCPUs (Intel Xeon).", "r²SCAN+SOC single point with band energies (36 atoms, 18 k-points, with a search for the band edges over many further k-points): 38 s on 16 vCPUs (AMD EPYC).", "Together these used 31 vCPU-minutes.", "Of these, the runs added for a study of the band edges with spin–orbit coupling (methods run: r²SCAN+SOC) used 10 vCPU-minutes.", "A calculation may also rest on runs that weren't added for it."]}}